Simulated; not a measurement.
{"formula": "AgHgSbSe2", "space_group": "P2_1/m", "property": "point defect", "of": {"defect": "Se vacancy", "site_is_one_of": [["Se", "2e", 0.8761, 0.25, 0.3958], ["Se", "2e", 0.9081, 0.25, 0.8275]]}, "method": {"name": "r²SCAN+rVV10 supercell at one k-point, searched from several starting structures in PBEsol, corrected for its size, and set against HSE06's band edges", "program": "VASP 6.6.1, with our DFT code for the band edges and the permittivity, and pydefect 0.10.1 for the correction", "known_error": "Seven anion vacancies' levels were 0.6 eV from measured ones on average; formation energies were 0.5 eV off for Schottky and Frenkel pairs, nearly all in halides, and a like calculation of neutral oxygen vacancies was 0.8 eV off."}, "notes": ["The remaining notes are on the crystal's structure and ground state.", "r²SCAN+rVV10 puts Cu's and Ag's filled d levels too high, so such a compound's gap is typically 0.6 to 1.1 eV too narrow, and can close."], "caution": "Some of these results are doubtful; see the notes after them.", "values": {"stable_charges": null, "transition_levels": null, "formation_energy_with_fermi_level_at_valence_band_top_eV": null, "formation_energy_with_fermi_level_in_mid_gap_eV": null}, "structure": {"cell": {"a": 5.651, "b": 5.695, "c": 8.904, "beta": 97.4}, "sites": [["Ag", "2e", 0.074, 0.25, 0.1286], ["Hg", "2e", 0.5443, 0.25, 0.0712], ["Sb", "2e", 0.2049, 0.25, 0.6331], ["Se", "2e", 0.8761, 0.25, 0.3958], ["Se", "2e", 0.9081, 0.25, 0.8275]], "relaxed_in": "r²SCAN+rVV10", "starting_structure": "a calculated one from the Alexandria database"}, "ground_state": {"method": "r²SCAN+rVV10", "program": "our DFT code", "energy_above_hull_meV_per_atom": 128, "magnetic_order": "none"}, "notes_on_the_results": {"notes": ["Charges from +2 to −2 were calculated, in a supercell of 50 atoms whose images lie 11.1 Å apart. There, at one mean-value k-point, away from Γ, VASP relaxed seven defect structures with PBEsol, and then, with r²SCAN+rVV10, the best at each charge that the defect held. A relaxation stops, often at its first step in the second functional, once it is predicted to gain under 4 meV more in the first or 8 meV in the second, and that gain is counted. One that runs out of steps may have up to 50 meV left. The size correction (after Kumagai and Oba) uses a static permittivity taken as 12 to over 200 by axis. In our DFT code's perturbation theory with r²SCAN a polar vibration is imaginary, at 67i cm⁻¹, perhaps only for want of k-points, and that vibration is taken as real and very soft. That functional gives this crystal a direct gap of only 0.46 eV, so the permittivity is a rough one, from a coarse k-mesh that avoids the points of high symmetry.", "The band edges are HSE06's, by our DFT code, 0.4 eV apart. Aligned by the mean electrostatic potential, HSE06's valence-band top lies 0.05 eV below r²SCAN+rVV10's, and its conduction-band bottom 0.10 eV above r²SCAN+rVV10's, whose gap is 0.28 eV with the supercell's settings. These values leave out spin–orbit coupling, which narrows the ground state's gap by 0.07 eV. Unless it is said below, a deep level stays put while those edges move, so its depth changes by that edge's shift.", "The defect's levels aren't settled, since at a charge of +2, 0 and −2 the whole cell rearranged. Started from the same rearrangement, the perfect supercell falls by 0.64 eV in PBEsol, so at the search's rough settings the crystal itself isn't stable.", "These further numbers aren't settled. States at a charge of +2 and 0 aren't counted, since the whole cell rearranged. If they are counted, then by r²SCAN+rVV10's own states, at +2 and 0, the charge is 0 throughout the gap, and the uncounted state at a charge of +2 misses being stable by 0.68 eV. A rearranged cell's energy may include the 0.64 eV that the perfect supercell gains too. The formation energy in mid-gap is then −0.60 eV, under the conditions of growth that favour the defect most.", "The remaining notes are on the crystal's structure and ground state.", "Started from a learned potential's guess instead, DFT relaxes the crystal into another form, with space group P2_1/m and 24.63 Å³ per atom, which is 86 meV per atom lower, and which the energy above the hull doesn't count."]}, "run_times": {"this_property": ["Our DFT code, r²SCAN single point, 2 runs (10 atoms): 13 s (36 k-points) and 26 s (140 k-points) on 4 vCPUs (AMD EPYC).", "Our DFT code, r²SCAN single point with band energies, 4 runs (10 atoms): from 16 s (60 k-points, bands at 4 k-points) to 43 s (90 k-points, bands at 83 k-points) on 4 vCPUs, summing to 1.8 min.", "Our DFT code, HSE06 single point with band energies, 3 runs (10 atoms, 60 k-points): from 6.3 min (bands at 8 k-points) to 7.7 min (bands at 15 k-points) on 16 vCPUs (AMD EPYC), summing to 20 min.", "Our DFT code, HSE06 single point (10 atoms, 60 k-points): 2.8 min on 16 vCPUs (AMD EPYC).", "Our DFT code, r²SCAN DFPT permittivity and Born charges with their ground state (10 atoms, 36 k-points): 31 min on 4 vCPUs (Intel Xeon Platinum 8259CL).", "Our DFT code, r²SCAN DFPT Γ-point phonons with their ground state (10 atoms, 36 k-points): 30 min on 4 vCPUs (AMD EPYC 9R45).", "pydefect, finite-size charge corrections, 6 runs: 2 to 4 s each on 4 vCPUs (AMD EPYC), summing to 21 s.", "Its runs, timed or not, include those on the perfect crystal, and any on an element, but not those behind its hull of competing phases."]}}